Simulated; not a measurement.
{"formula": "LaRuAsO", "space_group": "P4/nmm", "property": "band gap", "method": {"name": "HSE06, without phonons or spin–orbit coupling", "program": "dft", "known_error": "In our tests HSE06 closed several narrow gaps, of up to 0.3 eV, and an optical one of 0.75 eV. A zero can also be false where the real crystal has a lower symmetry."}, "notes": ["The calculation keeps the crystal's symmetry, so it could miss a gap that needs orbitals or charges to order, or atoms to pair."], "caution": "The crystal's structure or ground state is in some doubt; see the notes after the results.", "structure": {"origin_choice": 2, "cell": {"a": 4.121, "c": 8.586}, "sites": [["La", "2c", 0.25, 0.25, 0.3603], ["Ru", "2a", 0.75, 0.25, 0], ["As", "2c", 0.25, 0.25, 0.8513], ["O", "2b", 0.75, 0.25, 0.5]], "relaxed_in": "r²SCAN", "starting_structure": "a calculated one from the Alexandria database"}, "values": {"band_gap_eV": 0.0}, "ground_state": {"method": "r²SCAN", "program": "dft", "energy_above_hull_meV_per_atom": 0, "band_gap_eV": 0.0, "magnetic_order": "none"}, "notes_on_the_results": {"notes": ["The remaining notes are on the crystal's structure and ground state.", "Learned potentials relaxed some other structures of this formula and put them higher, and DFT didn't calculate them, so one may still be lower."]}, "run_times": {"this_property": ["HSE06 single point with band energies (8 atoms, 128 k-points, bands at 1 k-point): 72 s on 16 vCPUs (AMD EPYC).", "HSE06 single point (8 atoms, 128 k-points): 43 s on 16 vCPUs (AMD EPYC).", "Together these used 31 vCPU-minutes."]}}